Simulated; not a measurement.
{"formula": "BaZrSiO5", "space_group": "C2/c", "property": "band gap under pressure", "method": {"name": "r²SCAN, from cells of slightly less and more volume with the shape and atoms relaxed, at 0 K", "program": "dft", "known_error": "In our tests of r²SCAN on nine mostly stiff crystals without moments, the gap's dE/d ln V was on average 1.0 eV from the measured one and its dE/dP 7 meV per GPa, though a soft crystal's error per GPa can be many times that."}, "notes": ["The remaining notes are on the crystal's structure and ground state.", "The gap in r²SCAN is typically 20 to 30% too narrow, by our tests."], "caution": "Some of these results are doubtful; see the notes after them.", "structure": {"cell": {"a": 7.049, "b": 9.432, "c": 7.565, "beta": 113.78}, "sites": [["Ba", "4e", 0, 0.335, 0.25], ["Zr", "4a", 0, 0, 0], ["Si", "4e", 0, 0.6879, 0.25], ["O", "4e", 0, 0.0684, 0.25], ["O", "8f", 0.0854, 0.2103, 0.6199], ["O", "8f", 0.1847, 0.4172, 0.8939]], "relaxed_in": "r²SCAN", "starting_structure": "a calculated one from the Alexandria database"}, "values": {"gap_slope_with_pressure_meV_per_GPa": null, "gap_slope_with_log_volume_eV": null, "least_direct_gap_slope_with_log_volume_eV": -2.33, "hydrostatic_bulk_modulus_GPa": 120}, "ground_state": {"method": "r²SCAN", "program": "dft", "energy_above_hull_meV_per_atom": 45, "band_gap_eV": 4.55, "magnetic_order": "none"}, "notes_on_the_results": {"notes": ["With 2% less and more volume (steps of 0.02 in ln V), and the shape and atoms relaxed, the pressure changes by +2.48 and −2.32 GPa, which is a bulk modulus of 120 GPa. Each 1% of volume changes a by 0.49%, b by 0.18% and c by 0.43%, and the angles too.", "The r²SCAN gap changes by +71 meV when squeezed and by −100 meV when stretched. Those make no single slope, as the top of the valence bands moves to another k-point when squeezed. The squeezed side alone gives a dE/d ln V of −3.53 eV and the stretched side −5.01, and neither counts as a result.", "The least direct gap changes by +44 meV when squeezed and by −49 meV when stretched, so its dE/d ln V is −2.33 eV and its dE/dP is 19.5 meV per GPa.", "Its elastic constants didn't settle whether the structure is mechanically stable, and these results are for it with its symmetry kept."]}, "run_times": {"this_property": ["r²SCAN relaxation in a fixed cell, 7 runs (16 atoms, 180 k-points): from 12 s (1 step) to 19 s (5 steps) on 16 vCPUs (AMD EPYC), summing to 1.8 min.", "r²SCAN single point with band energies, 3 runs (16 atoms, 45 k-points, bands at 58 k-points): 6 to 8 s each on 16 vCPUs (AMD EPYC), summing to 22 s.", "Together these used 34 vCPU-minutes."]}}